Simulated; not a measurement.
{"formula": "Eu2Mg(BO3)2", "space_group": "C2/m", "property": "orbital make-up of the electronic states", "method": {"name": "r²SCAN, with Löwdin's projections of the states", "program": "our DFT code", "known_error": "In our tests on 61 crystals, our DFT code and VASP agreed within 0.05 eV on a centre and 1 point on a share nine times in ten, but another choice of orbitals often changes a share by 10 to 60% of itself, and typically moves a centre by 0.1 eV, or by 0.3 for an early metal's d and 0.7 for a metal's p."}, "notes": ["Our DFT code projects the states on free atoms' orbitals, made orthogonal by Löwdin's method, and our own script averages over energy, so counts and shares are approximate.", "A shell's centre is the mean energy of the middle 80% of its filled states, over all its element's atoms, and its marks are the means around their 10% and 90% points. Its count includes its share of the bonds, so a formally empty shell has one too.", "What a shell has below the lowest energy that is counted, as in the 2s bands of N, O and F, is left out, so its count can be short.", "Energies are from the valence-band top, and states are counted down to −12 eV. A shell may have gaps between its marks, so its centre is a mean and needn't be a level. Weight in a distant band can pull a mark far out, and the centre too.", "The shares of the highest filled and the lowest empty state are means over any states that are degenerate with them. Those within 0.3 eV can differ, since a flatter band nearby can outweigh that state.", "The rest of the states lies in shells that aren't named, such as most elements' outer s, or in no orbital, as between the atoms. Most metals' empty p shells aren't projected on, so their neighbours' counts and shares take in part of that weight.", "The d shell of Eu is wide enough to take in part of the neighbours' states, so its weight in the filled states can be too high.", "These states are calculated without spin–orbit coupling, which would split Eu 4f.", "The remaining notes are on the crystal's structure and ground state.", "r²SCAN can make the volume of a compound of divalent Eu 5% too small.", "r²SCAN puts europium's filled 4f states too high, so the real gap may be much wider than r²SCAN's.", "r²SCAN can choose the wrong magnetic order, or give one to a crystal that really has none."], "caution": "The crystal's structure or ground state is in some doubt; see the notes after the results.", "structure": {"cell": {"a": 9.037, "b": 5.139, "c": 6.088, "beta": 118.91}, "sites": [["Eu", "4i", 0.2082, 0, 0.6798], ["Mg", "2a", 0, 0, 0], ["B", "4i", 0.4368, 0, 0.2342], ["O", "4i", 0.2676, 0, 0.1612], ["O", "8j", 0.0243, 0.2686, 0.2689]], "relaxed_in": "r²SCAN", "starting_structure": "a calculated one, made by putting other elements into a structure from the Materials Project or the Crystallography Open Database and relaxing it with the learned potential PET-OMat"}, "values": {"filled_shells": {"Eu 5d": {"electrons_per_atom": 0.8, "centre_eV": -6.92, "lower_mark_eV": -9.7, "upper_mark_eV": -3.9}, "Eu 4f": {"electrons_per_atom": 7.0, "centre_eV": -0.24, "lower_mark_eV": -0.4, "upper_mark_eV": -0.1}, "B 2p": {"electrons_per_atom": 1.0, "centre_eV": -8.58, "lower_mark_eV": -9.5, "upper_mark_eV": -7.2}, "O 2p": {"electrons_per_atom": 5.0, "centre_eV": -6.85, "lower_mark_eV": -9.7, "upper_mark_eV": -5.0}}, "shares_within_0.3_eV_of_the_valence_band_top_percent": {"Eu 4f": 98, "O 2p": 1}, "shares_within_0.3_eV_of_the_conduction_band_bottom_percent": {"Eu 5d": 70, "Eu 4f": 9, "O 2p": 7, "B 2p": 6, "the rest": 8}, "shares_of_the_highest_filled_state_percent": {"Eu 4f": 95, "O 2p": 4}, "shares_of_the_lowest_empty_state_percent": {"Eu 5d": 67, "Eu 4f": 11, "O 2p": 6, "B 2p": 4, "the rest": 11}, "other_spins_edge_below_the_valence_band_top_eV": 4.4, "other_spins_edge_above_the_conduction_band_bottom_eV": 0.68, "top_and_bottom_have_opposite_spins": false}, "ground_state": {"method": "r²SCAN", "program": "our DFT code", "energy_above_hull_meV_per_atom": 0, "magnetic_order": "ferromagnetic"}, "notes_on_the_results": {"notes": ["The remaining notes are on the crystal's structure and ground state.", "Learned potentials relaxed some other structures of this formula and put them higher, and DFT didn't calculate them, so one may still be lower.", "Going by its formulas, the lowest mixture of competing phases holds more trivalent Eu than the crystal does. r²SCAN binds that ion too weakly, and so puts the crystal too low against that mixture."]}, "run_times": {"this_property": ["Our DFT code, r²SCAN single point with density of states (11 atoms, 384 k-points, 2,156-point k-mesh for the density of states, spin-polarised): 58 s on 16 vCPUs (AMD EPYC)."]}}